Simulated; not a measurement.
{"formula": "SrAuIn4", "space_group": "Pmma", "property": "plasma frequency and Fermi velocity", "method": {"name": "r²SCAN", "program": "The DFT code and BoltzTraP2 26.3.1", "known_error": "In our tests on 28 metals, its plasma frequencies missed the measured ones by 13% in the median and were mostly too high, most of all in the magnets Fe and FeSn, at 1.7 and 2.6 times the measured."}, "notes": ["BoltzTraP2 interpolated the bands from 1976 irreducible k-points. The sums over the Fermi surface are at 300 K, without spin–orbit coupling. The plasma frequency is Drude's, unscreened. All electrons are taken to have one mean free path λ, which isn't calculated. Correlations that make electrons heavier are left out."], "values": {"plasma_frequency_eV": 4.69, "rms_fermi_velocity_1e5_m_per_s": 7.26, "resistivity_times_mean_free_path_1e-16_ohm_m2": 17.0, "lowest_plasma_frequency_eV": 4.37, "highest_plasma_frequency_eV": 4.92, "resistivity_times_mean_free_path_along_best_axis_1e-16_ohm_m2": 15.9, "resistivity_times_mean_free_path_along_worst_axis_1e-16_ohm_m2": 18.9}, "structure": {"cell": {"a": 8.138, "b": 4.633, "c": 8.369}, "sites": [["Sr", "2e", 0.25, 0, 0.3784], ["Au", "2e", 0.25, 0, 0.7542], ["In", "2a", 0, 0, 0], ["In", "2f", 0.25, 0.5, 0.0687], ["In", "4j", 0.0584, 0.5, 0.6862]], "relaxed_in": "r²SCAN", "starting_structure": "a calculated one from the Alexandria database"}, "ground_state": {"method": "r²SCAN", "program": "dft", "energy_above_hull_meV_per_atom": 91, "magnetic_order": "none"}, "notes_on_the_results": {"notes": ["The plasma frequency is 4.92 eV along a, 4.76 along b and 4.37 along c, with a root mean square of 4.69. On their own k-mesh, these sums have 0.42 states per eV and atom at the Fermi level.", "The resistivity times λ is 15.9 × 10⁻¹⁶ Ω m² along a, 16.6 along b and 18.9 along c, with a harmonic mean of 17.0.", "The remaining notes are on the crystal's structure and ground state.", "Another structure of this formula, one from Alexandria in space group Cmcm, lies 79 meV per atom below the crystal."]}, "run_times": {"this_property": ["r²SCAN single point with band energies, 10 runs (12 atoms, 160 k-points): from 8 s (bands at 52 k-points) to 78 s (bands at 988 k-points) on 16 vCPUs, summing to 5.7 min.", "BoltzTraP2, band interpolation and Boltzmann transport, 5 runs (12 atoms, 8 bands): from 5 s (52 irreducible k-points) to 26 s (1,976 irreducible k-points) on 4 vCPUs (AMD EPYC), summing to 49 s.", "Together these used 94 vCPU-minutes."]}}